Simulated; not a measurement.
{"formula": "Sn2Se3", "space_group": "P-3m1", "property": "electron–phonon coupling and superconductivity", "method": {"name": "Harmonic phonons and their coupling to the electrons by linear response in r²SCAN, without spin–orbit coupling, and then the isotropic Eliashberg equations, with an assumed μ* of 0.13, the conventional value (arXiv:cond-mat/9604124), which we take at the phonons' root mean square energy", "program": "dft", "known_error": "In our tests on 39 superconductors it gave 0.3 to 5.5 times the measured transition temperature, and typically 1.3 times, on 20 its λ was typically 1.5 times the value inferred from experiment, and a few metals that hardly superconduct, or don't, got transitions of up to 12 K."}, "notes": ["The mesh of phonons stands for a supercell 17 Å wide. The electrons' smearing of 0.4 eV, with which the phonons were calculated, can hide a weak charge-density wave. For the sums over the Fermi surface, the phonons and their coupling were interpolated onto a much denser mesh.", "Our own script gets the gap at 0 K, which is Δ and not 2Δ, from the isotropic transition by Mitrović's fit, the coherence length from that gap, and the penetration depth from λ and the plasma energy, as means over directions for a crystal without defects."], "caution": "The crystal's structure or ground state is in some doubt; see the notes after the results.", "values": {"electron_phonon_coupling_lambda": 0.74, "lambda_by_the_element_that_moves": {"Sn": 0.34, "Se": 0.4}, "three_lowest_branches_share_of_lambda_percent": 43, "most_strongly_coupled_share_of_the_zone_that_gives_half_of_lambda_percent": 37, "superconducting_temperature_K": 2.7, "superconducting_temperature_at_other_mu_star_K": {"0.10": 3.6, "0.16": 1.9}, "superconducting_temperature_anisotropic_K": 2.9, "superconducting_temperature_by_mcmillans_formula_K": 3.0, "superconducting_temperature_by_allen_and_dynes_formula_K": 3.1, "superconducting_gap_meV": 0.42, "gap_spread_percent": 59, "london_penetration_depth_nm": 100, "coherence_length_nm": 130, "sommerfeld_coefficient_with_phonon_enhancement_mJ_per_K2_per_mol_of_formula_units": 6.3, "states_of_both_spins_at_fermi_level_per_eV_per_atom": 0.31, "plasma_energy_eV": 2.6, "root_mean_square_fermi_speed_1e6_m_per_s": 0.47, "coupling_weighted_logarithmic_mean_phonon_energy_meV": 8.1, "coupling_weighted_root_mean_square_phonon_energy_meV": 10, "lambda_times_mean_square_phonon_energy_meV2": 80, "phonon_energy_below_which_half_of_lambda_lies_meV": 8.3, "highest_phonon_energy_meV": 26}, "structure": {"cell": {"a": 3.993, "c": 9.462}, "sites": [["Sn", "2d", "1/3", "2/3", 0.1905], ["Se", "1a", 0, 0, 0], ["Se", "2d", "1/3", "2/3", 0.653]], "relaxed_in": "r²SCAN+rVV10", "starting_structure": "a calculated one from the Alexandria database"}, "ground_state": {"method": "r²SCAN+rVV10", "program": "dft", "energy_above_hull_meV_per_atom": 24, "magnetic_order": "none"}, "notes_on_the_results": {"notes": ["The values aren't for the structure given, but for the one to which it relaxes again in r²SCAN without dispersion forces, where its volume is 3.3% larger.", "The anisotropic transition temperature is from equations that let the gap vary over the Fermi surface, and follow the density of states away from the Fermi level. At a quarter of that temperature, the middle 90% of the states at the Fermi level have gaps of 0.27 to 0.52 meV, a spread of 59% of their mean.", "With an eighth of the points on the mesh for the Fermi surface, λ comes out within 1%, and the transition within 0.1 K. The full mesh's density of states is within 3% of the converged one. There were 2 runs, in which the phonons' mesh, the k-points and the Fermi surface's mesh stood for supercells of the following widths. At 12, 36 and 95 Å, the softest phonons depended much on their interpolation, and λ was 0.73. The run at 17, 34 and 102 Å gave this result. At q = (0, 0, 0.5) and q = (0.5, 0, 0.5) in the reciprocal axes of the cell that is given, where a distortion would double the primitive cell, the phonons are merely interpolated, so an instability there could be missed.", "The remaining notes are on the crystal's structure and ground state.", "Another structure of this formula, one built by analogy with a form of Sn₂S₃, in space group Pnma, lies 19 meV per atom below the crystal."]}, "run_times": {"this_property": ["r²SCAN single point (5 atoms, 72 k-points): 4 s on 4 vCPUs (AMD EPYC).", "r²SCAN relaxation (5 atoms, 400 k-points, 6 steps): 27 s on 4 vCPUs (AMD EPYC).", "r²SCAN relaxation (5 atoms, 735 k-points, 4 steps): 9 s on 16 vCPUs (AMD EPYC).", "r²SCAN DFPT electron–phonon coupling with its ground state, Boltzmann resistivity and Eliashberg equations (5 atoms, 243 k-points, 9-point q-mesh, 4,608-point fine k- and q-mesh): 15 min on 16 vCPUs (AMD EPYC).", "r²SCAN DFPT electron–phonon coupling with its ground state, Boltzmann resistivity and Eliashberg equations (5 atoms, 288 k-points, 36-point q-mesh, 7,776-point fine k- and q-mesh): 9.9 min on 60 vCPUs (Intel Xeon).", "Together these used 14 vCPU-hours."]}}